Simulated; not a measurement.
{"formula": "Sr2InRhO6", "space_group": "Fm-3m", "property": "Bader charges", "method": {"name": "r²SCAN, with Bader's analysis of the density", "program": "our DFT code", "known_error": "In our tests on over 100 crystals, our DFT code's and VASP's mean charges of an element differed by 0.01 e in the median, and by about 0.3 e at most, in perchlorates, where our DFT code's match a calculation with all the electrons."}, "notes": ["A Bader charge is not an oxidation state: in a salt it's usually smaller, and in an alloy it also counts how the atoms share the space.", "Our own script averages the atoms' charges, and gives any maximum of the density on a bond between two like atoms of a non-metal or metalloid to those atoms.", "Electrons between the atoms, as in an electride, count as an atom's unless the density has a maximum there.", "The remaining notes are on the crystal's structure and ground state.", "Without a U, r²SCAN can turn an insulating oxide or halide with moments into a metal.", "r²SCAN can give a metal moments that are too large, or that the real one lacks, and can choose the wrong order."], "caution": "The crystal's structure or ground state is in some doubt; see the notes after the results.", "values": {"mean_charges_e": {"Sr": 1.65, "In": 2.04, "Rh": 1.87, "O": -1.2}, "mean_basin_volumes_Å3": {"Sr": 16.7, "In": 10.3, "Rh": 9.7, "O": 12.9}}, "structure": {"cell": {"a": 8.062}, "sites": [["Sr", "8c", 0.25, 0.25, 0.25], ["In", "4a", 0, 0, 0], ["Rh", "4b", 0.5, 0.5, 0.5], ["O", "24e", 0.2598, 0, 0]], "relaxed_in": "r²SCAN", "starting_structure": "a calculated one from the Alexandria database"}, "ground_state": {"method": "r²SCAN", "program": "our DFT code", "energy_above_hull_meV_per_atom": 37, "magnetic_order": "ferromagnetic"}, "notes_on_the_results": {"notes": ["The remaining notes are on the crystal's structure and ground state.", "The Rh ions lie on a symmetry axis and, by a rough count from the net moment, may have their d level partly filled. Uniform strains that split it led to no clearly lower state, but no run started from a Jahn–Teller distortion that alternates from ion to ion. So r²SCAN could have missed a gap that needs such a distortion, or an order of the orbitals or charges.", "The ground state leaves out spin–orbit coupling, which is strong on Rh, and can change or remove the moments, and with them the order and any gap."]}, "run_times": {"this_property": ["Our DFT code, r²SCAN single point with Bader charges (10 atoms, 1,024 k-points, spin-polarised): 34 s on 4 vCPUs (Intel Xeon)."]}}